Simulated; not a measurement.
{"formula": "Cd4Se3S", "space_group": "Pmn2_1", "property": "point defect", "of": {"defect": "S vacancy"}, "method": {"name": "HSE06 supercell at one k-point, with the atoms held where r²SCAN+rVV10 left them after a search in PBEsol, and corrected for its size", "program": "VASP 6.6.1, with our DFT code for the band gap and the permittivities, and pydefect 0.10.1 for the correction", "known_error": "Seven anion vacancies' levels were 0.5 eV from measured ones on average."}, "notes": ["Charges from +2 to 0 were calculated, in a supercell of 48 atoms whose images lie 10.2 Å apart. There, at one mean-value k-point, away from Γ, VASP relaxed seven defect structures with PBEsol, and then, with r²SCAN+rVV10, the best at each charge that the defect held. A relaxation stops, often at its first step in the second functional, once it is predicted to gain under 4 meV more in the first or 8 meV in the second, and that gain is counted. One that runs out of steps may have up to 50 meV left. The size correction (after Kumagai and Oba) uses a static permittivity of 9.2 to 9.8 by axis.", "The remaining notes are on the crystal's structure and ground state.", "The gap in r²SCAN+rVV10 is typically 20 to 30% too narrow, by our tests."], "caution": "Some of these results are doubtful; see the notes after them.", "values": {"host_band_gap_eV": 1.72, "stable_charges": [2, 0], "further_charges_may_be_stable": true, "transition_levels": [{"charges": "+2/0", "above_valence_band_eV": 1.07, "below_conduction_band_eV": 0.65}]}, "structure": {"cell": {"a": 8.544, "b": 7.399, "c": 6.966}, "sites": [["Cd", "2a", 0, 0.1551, 0], ["Cd", "2a", 0, 0.83, 0.4846], ["Cd", "4b", 0.2437, 0.6707, 0.0009], ["Se", "2a", 0, 0.1633, 0.6203], ["Se", "4b", 0.2491, 0.3324, 0.1211], ["S", "2a", 0, 0.8316, 0.1202]], "relaxed_in": "r²SCAN+rVV10", "starting_structure": "a calculated one from the Alexandria database"}, "ground_state": {"method": "r²SCAN+rVV10", "program": "our DFT code", "energy_above_hull_meV_per_atom": 2, "magnetic_order": "none"}, "notes_on_the_results": {"notes": ["VASP then ran HSE06 on three of the defect's structures and on the perfect cell, with the atoms held. Those are the states that were stable in r²SCAN or might become so, and the hybrid hasn't tested any other charge. The valence-band top is the perfect cell's highest level, moved by r²SCAN's step from its k-point to the true top, and the gap of 1.7 eV is HSE06's by our DFT code.", "As the Fermi level rises through the gap, the defect's charge goes from +2 to 0. (+2/0) lies 1.07 eV above the valence-band top and 0.65 eV below the conduction-band bottom. It takes more than one electron at once (negative U), and there the charge +1 lies 0.54 eV higher. No negative state was found to be stable in the gap.", "Counting from the valence-band top, the study from r²SCAN+rVV10's energies, in the same gap, has (+2/0) at 0.82 eV.", "At a charge of +2, its 4 nearest Cd (at first 2.54 Å away) move about 0.7 Å outwards. At a charge of 0, its 4 nearest Cd (at first 2.54 Å away) move by up to 0.6 Å outwards and 0.6 Å inwards.", "No run was made at a negative charge, since the search stops where PBEsol shows no level of the defect's own for more electrons, so such a state isn't ruled out."]}, "run_times": {"this_property": ["Our DFT code, r²SCAN single point, 2 runs (16 atoms): 14 s (24 k-points) and 53 s (96 k-points) on 4 vCPUs (AMD EPYC).", "Our DFT code, r²SCAN single point with band energies (16 atoms, 24 k-points, bands at 54 k-points): 22 s on 16 vCPUs (AMD EPYC).", "Our DFT code, r²SCAN single point with band energies, 2 runs (16 atoms, bands at 4 k-points): 22 s (24 k-points) and 43 s (54 k-points) on 4 vCPUs (AMD EPYC).", "Our DFT code, HSE06 single point (16 atoms, 36 k-points): 3.8 min on 16 vCPUs (AMD EPYC).", "Our DFT code, r²SCAN DFPT Γ-point phonons, permittivity and Born charges with their ground state (16 atoms, 54 k-points, 250-point k-mesh for the density and further k-points of its own for the field's response): 6.5 min on 16 vCPUs (AMD EPYC).", "pydefect, finite-size charge corrections, 9 runs: 2 to 3 s each on 4 vCPUs, summing to 22 s.", "Its runs, timed or not, include those on the perfect crystal, and the semilocal search for the defect's structures."]}}